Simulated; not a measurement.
{"formula": "Ba2RhTaO6", "space_group": "Fm-3m", "property": "band gap", "method": {"name": "HSE06, without phonons or spin–orbit coupling, but for the values that name the coupling", "program": "dft", "known_error": "In our tests on 13 compounds of Ru, Rh or Os without moments, to which it gave under 2.3 eV, HSE06's gap was always wider than the measured one, by 0.35 eV on average."}, "notes": ["If this gap lies between the filled and the empty d levels of Rh, excitations within that shell can absorb light far below it.", "The change that spin–orbit coupling makes to the gap is from HSE06 made self-consistent with it."], "caution": "The crystal's structure or ground state is in some doubt; see the notes after the results.", "structure": {"cell": {"a": 8.101}, "sites": [["Ba", "8c", 0.25, 0.25, 0.25], ["Rh", "4a", 0, 0, 0], ["Ta", "4b", 0.5, 0.5, 0.5], ["O", "24e", 0.2546, 0, 0]], "relaxed_in": "r²SCAN", "starting_structure": "a calculated one from the Alexandria database"}, "values": {"band_gap_eV": 3.05, "gap_type": "direct", "valence_top_at": "X", "conduction_bottom_at": "X", "least_direct_gap_eV": 3.05, "band_gap_with_spin_orbit_eV": 3.0, "least_direct_gap_with_spin_orbit_eV": 3.0}, "ground_state": {"method": "r²SCAN", "program": "dft", "energy_above_hull_meV_per_atom": 17, "band_gap_eV": 1.53, "band_gap_with_spin_orbit_eV": 1.48, "magnetic_order": "none"}, "notes_on_the_results": {"notes": ["The conduction bands are as low at Γ, to within 0.01 eV.", "The remaining notes are on the crystal's structure and ground state.", "The crystal lies 17 meV per atom above another structure of this formula, one built by analogy with a form of Ba₂CrTaO₆, in space group P6_3/mmc."]}, "run_times": {"this_property": ["HSE06 single point (10 atoms, 4×4×4 k-mesh): 7 s on 16 vCPUs (AMD EPYC).", "HSE06 single point with band energies (10 atoms, 3×3×3 k-mesh, bands at 1 k-point): 6 s on 16 vCPUs (AMD EPYC).", "HSE06+SOC single point with band energies (10 atoms, 3×3×3 k-mesh, bands at 1 k-point): 25 s on 16 vCPUs (AMD EPYC).", "Together these used 10 vCPU-minutes."]}}